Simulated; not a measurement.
{"material": "amorphous SiO₂/largely crystalline HfO₂ with an oxide layer of 50% Ba and 50% Tl", "family": "dipole layers between amorphous silica and largely crystalline hafnia", "design": {"dopant": "Tl", "codopant": "Ba", "share": 50}, "added_cations_1e14_per_cm2": {"Ba": 3.63, "Tl": 3.63}, "method": "Learned potentials made this structure. NEP89 quenched the two films, and PET-MAD relaxed them, and then, with every mass set to 25 u, melted the middle of the stack at 5000 K, held it at 3200 K for 4.5 ps, cooled it to 1400 K in 9 ps and then to 100 K, and relaxed it. r²SCAN at 500 eV (PAW, Γ point, dipole correction) then relaxed it for up to 12 steps, towards 0.12 eV/Å. Atoms tagged 0 stayed where the potentials put them, and those tagged 2 moved as one body. The undoped stacks' and crystalline oxides' values were calculated beforehand in the DFT code, with the same PAW files. A threshold shift is the vacuum step of a blank, which is the same stack with a layer of HfO₂, less this stack's.", "check_against_measurements": "This method missed its check: for six elements, differences between mean shifts were 0.32 V off, where 0.25 was allowed and predicting no change gives 0.44. That supports a large change's direction, and not its size. The other quantities are unchecked. No measured shift was compared for Ba. No measured shift was compared for Tl.", "limits": "There is no silicon channel, gate metal or fixed charge, and the layer was put at the interface by hand. The potentials have no explicit long-range electrostatics. PET-MAD's energies favour large dipoles more than r²SCAN's do, so it probably exaggerates differences between layers. The slab's free faces can set its gap. The melt's height is fixed by an assumed volume for each oxide, which the added thickness mostly repeats.", "note": "This is one small glass. Its step scatters from glass to glass by 0.6 to 1.2 V, depending on the layer, so only the mean of many is a prediction. A state's shares are as the DFT code divides it among the atoms, and another division would give other shares.", "zero_of_the_shifts": "The blank only adds HfO₂ to HfO₂, which should shift nothing, yet its vacuum step lies 0.26 ± 0.05 V from that of the stack with no layer, for an unknown cause. So the zero of these shifts is unsure by about that much, and those from the blank were mostly more negative than the measured ones.", "threshold_shift_of_all_cells_V": {"mean": -1.198, "standard_error": 0.087, "cells": 123, "mean_from_the_stack_with_no_layer": -0.944}, "r2SCAN": {"vacuum_step_hafnia_less_silica_eV": -0.565, "slab_gap_eV": 3.435, "highest_filled_state_shares": {"O": 0.77, "Si": 0.0, "Hf": 0.04, "Ba": 0.01, "Tl": 0.18}, "lowest_empty_state_shares": {"O": 0.34, "Si": 0.01, "Hf": 0.06, "Ba": 0.06, "Tl": 0.53}, "threshold_shift_V": -1.075, "largest_force_left_eV_per_angstrom": 0.085, "dopants": {"Ba": {"effective_coordination_number": 4.29, "oxygen_bond_angstrom": 2.645, "share_of_its_oxygens_on_Si": 0.53, "share_of_its_oxygens_on_Hf": 0.53}, "Tl": {"effective_coordination_number": 2.58, "oxygen_bond_angstrom": 2.512, "share_of_its_oxygens_on_Si": 0.1, "share_of_its_oxygens_on_Hf": 0.9}}, "Si_O_Si_bridges": 45, "oxygens_on_one_Si": 6, "O_O_bonds": 0}, "HSE06_on_that_structure": {"vacuum_step_hafnia_less_silica_eV": -0.65, "slab_gap_eV": 4.115}, "structure_from_the_learned_potentials": {"cell_angstrom": [10.5, 10.5, 29.0], "elements": "O O Si O Si O Si O O O O Si O Si O O Si O O O O O O Si O O O O Si O O O Si Si Si O O Si O O Si O Si O O Si Si O O Si O Si Si O Si Si O O O O O O O O O O O Si O O Si Si O O Hf Hf O O O Hf Hf O O O O Hf Hf O Hf O Hf Hf O O O O O O O Hf Hf O O O O O O O O O Hf Hf O O O Hf Hf O O Hf O Hf O O O O Hf O Hf Hf O Hf Hf O O O O O Hf O Hf O O O Ba Ba Tl O O O O O O Ba Tl Tl Ba Tl", "tags": "00001100111011010101000000110000100001011011001110101111010001100100101011122122111212212221211121221111211112211212122221222111222112221212122111111111111111", "positions_angstrom": [[2.664, 7.051, 7.286], [5.564, 3.476, 7.757], [6.219, 0.589, 6.787], [2.446, 10.055, 8.697], [4.114, 4.184, 11.627], [6.568, 9.748, 9.671], [6.163, 3.412, 6.256], [1.375, 8.033, 5.253], [8.343, 9.188, 11.419], [7.33, 7.069, 10.095], [10.253, 6.975, 11.964], [8.824, 4.387, 7.075], [4.527, 5.729, 11.888], [6.079, 2.042, 11.959], [7.292, 1.156, 7.899], [0.953, 5.292, 10.441], [5.41, 6.345, 5.763], [4.093, 7.084, 9.668], [6.736, 7.254, 5.454], [0.164, 10.008, 10.123], [0.376, 8.959, 7.504], [8.032, 5.595, 7.754], [9.531, 3.603, 8.315], [0.558, 3.048, 8.337], [3.46, 4.846, 8.335], [6.916, 9.828, 6.052], [1.417, 1.545, 13.654], [6.08, 1.725, 10.321], [0.179, 8.973, 5.906], [4.008, 6.889, 5.069], [3.392, 2.081, 8.357], [5.607, 4.732, 5.439], [1.132, 3.852, 11.116], [7.649, 8.38, 6.245], [3.836, 6.4, 8.213], [9.908, 4.815, 5.934], [5.872, 1.86, 5.79], [9.378, 10.438, 11.056], [5.21, 6.528, 7.362], [1.384, 7.854, 9.801], [10.438, 2.011, 13.266], [7.77, 8.082, 7.855], [4.299, 7.269, 11.297], [9.718, 6.784, 9.28], [9.162, 8.438, 5.607], [3.307, 0.58, 7.735], [8.224, 6.842, 8.749], [9.467, 2.537, 14.492], [0.013, 3.356, 12.201], [0.934, 4.253, 5.828], [2.542, 3.887, 11.912], [4.21, 3.451, 8.621], [7.102, 0.793, 9.483], [5.696, 8.137, 11.598], [1.052, 9.212, 8.974], [6.984, 8.569, 10.707], [0.987, 2.714, 5.207], [4.506, 3.675, 10.17], [1.383, 4.032, 7.358], [1.86, 5.415, 5.195], [4.829, 0.07, 7.483], [1.121, 2.833, 9.842], [8.572, 0.962, 10.112], [2.594, 0.757, 6.28], [7.766, 3.491, 6.275], [7.442, 2.681, 12.464], [0.278, 0.039, 5.4], [2.464, 6.873, 5.666], [3.157, 8.032, 12.088], [0.528, 1.597, 7.588], [0.319, 6.803, 10.49], [1.073, 1.298, 6.059], [7.246, 5.384, 18.69], [0.762, 3.556, 16.47], [8.814, 4.996, 19.751], [2.519, 8.631, 23.51], [1.049, 8.634, 22.117], [2.033, 5.464, 18.821], [9.02, 8.642, 21.91], [2.521, 1.629, 23.51], [8.928, 8.818, 19.785], [10.257, 10.397, 20.342], [2.827, 0.656, 17.833], [1.374, 10.383, 23.931], [0.33, 1.594, 18.552], [2.52, 5.127, 23.508], [10.437, 3.381, 22.394], [2.172, 8.348, 18.805], [7.774, 5.133, 23.494], [3.818, 6.88, 23.88], [5.183, 6.882, 22.404], [3.922, 1.489, 19.589], [3.817, 10.38, 23.885], [4.826, 4.604, 18.015], [7.92, 0.199, 19.406], [5.576, 1.553, 18.232], [9.02, 1.632, 21.912], [0.862, 7.295, 16.325], [1.052, 5.13, 22.111], [5.181, 10.382, 22.407], [3.806, 4.895, 19.679], [4.941, 3.156, 12.534], [2.636, 3.07, 19.319], [8.861, 3.042, 18.063], [3.766, 8.636, 21.924], [4.768, 8.832, 18.016], [9.887, 6.921, 20.128], [4.981, 3.288, 20.264], [10.212, 8.882, 18.225], [6.295, 8.633, 22.111], [5.184, 3.381, 22.404], [0.892, 3.609, 18.445], [7.666, 3.237, 20.133], [6.298, 1.63, 22.118], [10.321, 3.542, 20.266], [10.439, 6.882, 22.393], [3.858, 8.686, 19.82], [9.07, 6.885, 23.862], [6.627, 10.38, 23.929], [7.772, 8.633, 23.496], [9.023, 5.134, 21.909], [9.209, 3.872, 16.119], [1.373, 3.382, 23.931], [9.069, 10.384, 23.873], [3.77, 1.628, 21.924], [2.596, 10.461, 20.26], [1.256, 10.33, 18.826], [5.14, 10.289, 20.218], [7.775, 1.631, 23.5], [10.435, 10.384, 22.397], [3.818, 3.377, 23.88], [6.391, 10.043, 18.192], [9.098, 1.782, 19.745], [6.298, 5.133, 22.11], [6.628, 3.385, 23.925], [1.376, 6.879, 23.926], [4.568, 6.811, 20.198], [9.068, 3.383, 23.865], [0.785, 6.967, 18.2], [3.769, 5.128, 21.924], [6.547, 3.453, 18.325], [1.051, 1.633, 22.115], [6.629, 6.884, 23.924], [8.892, 5.504, 15.11], [8.787, 7.96, 16.099], [8.311, 5.079, 12.674], [3.275, 9.248, 16.193], [9.815, 0.71, 12.413], [5.554, 0.704, 12.693], [7.091, 9.988, 16.393], [7.447, 8.289, 18.64], [10.006, 5.295, 18.052], [7.142, 3.488, 16.35], [6.869, 1.422, 14.858], [5.834, 6.48, 16.98], [2.755, 2.454, 15.579], [3.136, 0.069, 12.152], [1.568, 6.529, 13.83]]}, "structure_after_r2SCAN": {"cell_angstrom": [10.5, 10.5, 29.0], "elements": "O O Si O Si O Si O O O O Si O Si O O Si O O O O O O Si O O O O Si O O O Si Si Si O O Si O O Si O Si O O Si Si O O Si O Si Si O Si Si O O O O O O O O O O O Si O O Si Si O O Hf Hf O O O Hf Hf O O O O Hf Hf O Hf O Hf Hf O O O O O O O Hf Hf O O O O O O O O O Hf Hf O O O Hf Hf O O Hf O Hf O O O O Hf O Hf Hf O Hf Hf O O O O O Hf O Hf O O O Ba Ba Tl O O O O O O Ba Tl Tl Ba Tl", "tags": "00001100111011010101000000110000100001011011001110101111010001100100101011122122111212212221211121221111211112211212122221222111222112221212122111111111111111", "positions_angstrom": [[2.664, 7.051, 7.286], [5.564, 3.476, 7.757], [6.219, 0.589, 6.787], [2.446, 10.055, 8.697], [4.316, 4.152, 11.578], [6.602, 9.758, 9.661], [6.163, 3.412, 6.256], [1.375, 8.033, 5.253], [8.362, 9.177, 11.417], [7.354, 7.077, 10.082], [10.256, 7.016, 11.934], [8.824, 4.387, 7.075], [4.684, 5.701, 11.834], [6.32, 2.042, 12.046], [7.292, 1.156, 7.899], [1.007, 5.272, 10.504], [5.41, 6.345, 5.763], [4.131, 7.08, 9.65], [6.736, 7.254, 5.454], [0.183, 9.92, 10.08], [0.376, 8.959, 7.504], [8.032, 5.595, 7.754], [9.531, 3.603, 8.315], [0.558, 3.048, 8.337], [3.46, 4.846, 8.335], [6.916, 9.828, 6.052], [1.852, 1.263, 13.199], [6.215, 1.716, 10.405], [0.179, 8.973, 5.906], [4.008, 6.889, 5.069], [3.392, 2.081, 8.357], [5.607, 4.732, 5.439], [1.304, 3.812, 11.077], [7.649, 8.38, 6.245], [3.836, 6.4, 8.213], [9.908, 4.815, 5.934], [5.872, 1.86, 5.79], [9.442, 10.369, 11.028], [5.21, 6.528, 7.362], [1.434, 7.787, 9.746], [10.852, 1.79, 13.087], [7.77, 8.082, 7.855], [4.352, 7.219, 11.281], [9.756, 6.729, 9.265], [9.162, 8.438, 5.607], [3.307, 0.58, 7.735], [8.255, 6.84, 8.75], [10.114, 2.246, 14.449], [0.259, 3.204, 12.159], [0.934, 4.253, 5.828], [2.753, 3.788, 11.773], [4.21, 3.451, 8.621], [7.177, 0.793, 9.494], [5.699, 8.185, 11.563], [1.083, 9.157, 8.959], [7.014, 8.568, 10.694], [0.987, 2.714, 5.207], [4.684, 3.666, 10.114], [1.383, 4.032, 7.358], [1.86, 5.415, 5.195], [4.829, 0.07, 7.483], [1.202, 2.833, 9.787], [8.666, 0.921, 10.083], [2.594, 0.757, 6.28], [7.766, 3.491, 6.275], [7.706, 2.673, 12.488], [0.278, 0.039, 5.4], [2.464, 6.873, 5.666], [3.198, 7.945, 12.063], [0.528, 1.597, 7.588], [0.357, 6.783, 10.497], [1.073, 1.298, 6.059], [8.468, 5.076, 18.425], [1.82, 3.221, 16.076], [10.052, 4.671, 19.435], [3.816, 8.284, 23.104], [2.345, 8.287, 21.71], [3.238, 5.122, 18.411], [10.316, 8.296, 21.503], [3.818, 1.282, 23.103], [10.18, 8.499, 19.372], [11.531, 10.056, 19.931], [4.076, 0.346, 17.458], [2.67, 10.036, 23.524], [1.536, 1.26, 18.121], [3.817, 4.78, 23.101], [11.734, 3.034, 21.988], [3.384, 7.984, 18.401], [9.07, 4.786, 23.088], [5.115, 6.533, 23.473], [6.48, 6.535, 21.998], [5.158, 1.131, 19.169], [5.114, 10.034, 23.478], [6.023, 4.355, 17.663], [9.137, -0.176, 19.103], [6.809, 1.225, 17.815], [10.317, 1.285, 21.506], [2.031, 6.959, 15.98], [2.348, 4.783, 21.705], [6.478, 10.035, 22.0], [5.01, 4.587, 19.296], [5.18, 3.188, 12.513], [3.894, 2.736, 18.962], [9.793, 2.487, 17.64], [5.062, 8.289, 21.517], [6.007, 8.495, 17.623], [11.163, 6.59, 19.708], [6.262, 2.967, 19.836], [11.448, 8.577, 17.805], [7.592, 8.286, 21.704], [6.481, 3.034, 21.997], [2.174, 3.243, 18.048], [8.951, 2.933, 19.844], [7.594, 1.283, 21.711], [11.573, 3.183, 19.82], [11.735, 6.535, 21.986], [5.086, 8.329, 19.406], [10.367, 6.538, 23.456], [7.924, 10.033, 23.522], [9.069, 8.286, 23.089], [10.32, 4.787, 21.502], [10.22, 3.665, 15.941], [2.67, 3.035, 23.524], [10.365, 10.038, 23.466], [5.066, 1.282, 21.517], [3.838, 10.106, 19.859], [2.503, 9.991, 18.418], [6.387, 9.941, 19.805], [9.072, 1.284, 23.093], [11.732, 10.038, 21.99], [5.114, 3.03, 23.473], [7.632, 9.684, 17.841], [10.318, 1.423, 19.341], [7.594, 4.786, 21.703], [7.925, 3.038, 23.518], [2.672, 6.532, 23.519], [5.804, 6.477, 19.806], [10.365, 3.036, 23.459], [1.962, 6.615, 17.852], [5.066, 4.781, 21.517], [7.712, 3.151, 18.109], [2.348, 1.286, 21.708], [7.926, 6.537, 23.517], [10.059, 5.347, 14.913], [10.053, 7.997, 15.526], [8.678, 5.002, 12.806], [4.566, 8.888, 15.767], [9.959, 0.576, 12.383], [5.853, 0.71, 12.807], [8.269, 9.759, 16.022], [8.737, 7.964, 18.181], [11.19, 4.849, 17.701], [8.142, 3.521, 16.073], [7.54, 1.328, 14.84], [7.221, 6.048, 16.52], [3.524, 1.988, 14.984], [3.584, -0.085, 11.823], [2.068, 5.796, 13.956]]}, "run_times": ["melt and quench of 2 cells with the learned potential PET-MAD, 64 runs (158 atoms): 1,939 to 5,186 s each on 4 vCPUs (AMD EPYC, Intel Xeon).", "r²SCAN relaxation, 123 runs (158 atoms): 122 to 1,612 s each on 16 vCPUs (AMD EPYC, Intel Xeon).", "HSE06 single point, 4 runs (158 atoms): 371 to 1,193 s each on 16 vCPUs (AMD EPYC, Intel Xeon)."]}